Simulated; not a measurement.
{"formula": "Li2BeH4", "space_group": "I-42m", "property": "electric field gradients and quadrupole couplings", "method": {"name": "r²SCAN", "program": "dft", "known_error": "In our tests on 74 crystals, 83 quadrupole couplings of various elements lay typically 10% from the measured ones, and within 25% four times in five, though small ones can be far off."}, "notes": ["The gradients are for atoms at rest. Vzz is the tensor's principal value of largest size. A coupling is the size of eQVzz/h, for the isotope's tabulated quadrupole moment Q (Stone, IAEA, INDC(NDS)-0833, 2021).", "Our tests had no ²H.", "The remaining notes are on the crystal's structure and ground state.", "The gap in r²SCAN is typically 20 to 30% too narrow, by our tests."], "structure": {"cell": {"a": 4.488, "c": 6.502}, "sites": [["Li", "4d", 0, 0.5, 0.25], ["Be", "2a", 0, 0, 0], ["H", "8i", 0.1885, 0.1885, 0.1188]], "relaxed_in": "r²SCAN", "starting_structure": "a calculated one from the Alexandria database"}, "values": {"sites": {"Li": {"Vzz_1e21_V_per_m2": 0.082, "asymmetry": 0.0, "Vzz_axis": "along c", "isotope": "7Li", "quadrupole_coupling_size_MHz": 0.08, "highest_NQR_line_MHz": 0.04}, "Be": {"Vzz_1e21_V_per_m2": 0.06, "asymmetry": 0.0, "isotope": "9Be", "quadrupole_coupling_size_MHz": 0.077, "highest_NQR_line_MHz": 0.039}, "H": {"Vzz_1e21_V_per_m2": 0.84, "asymmetry": 0.55, "isotope": "2H", "quadrupole_coupling_size_MHz": 0.058, "highest_NQR_line_MHz": 0.052}}}, "ground_state": {"method": "r²SCAN", "program": "dft", "energy_above_hull_meV_per_atom": 12, "magnetic_order": "none"}, "notes_on_the_results": {"notes": ["The remaining notes are on the crystal's structure and ground state.", "The crystal lies 12 meV per atom above another structure of this formula, a measured one (COD 4311660) in space group P2_1/c."]}, "run_times": {"this_property": ["r²SCAN single point with electric field gradients (7 atoms, 600 k-points): 4 s on 4 vCPUs (Intel Xeon)."]}}